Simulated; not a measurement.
{"formula": "CrPS4", "space_group": "C2/m", "property": "lattice thermal conductivity", "of": {"temperature_K": 600}, "method": {"name": "the phonons' Boltzmann equation with three-phonon, four-phonon and isotope scattering but none by spins, and wave-like tunnelling between branches, on forces from r²SCAN+rVV10", "program": "The DFT code, phono3py 4.13 and FourPhonon 1.3, with our own scripts for the force constants", "known_error": "In our test of r²SCAN+rVV10 near 300 K on 14 crystals of layers or chains, and none of molecules, it was typically a factor of 1.4 from the measured value, and mostly too high. None of those was a metal or a magnet, or held hydrogen."}, "notes": ["The conductivity is a mean over directions, for the perfect lattice as it is at 0 K, whether or not that survives to this temperature.", "The force constants were fitted to the forces in 58 randomly displaced supercells, with Born charges found by perturbation theory with PBEsol+U, on the crystal as relaxed in that, with a U of 2.8 eV on Cr.", "Across weak bonds the value is the least sure: in three layered crystals, other random supercells moved it by 11 to 24%, and the ratio of the best direction to the worst by up to 37%.", "The forces are those of the antiferromagnetic state that was calculated, at 0 K. Heat that the spins carry is left out, and so is their scattering of phonons. That scattering would lower the lattice's part, above all where the spins are disordered. In our test at 300 K, MnF₂, MnO and MnTe, and NiO and Fe₂O₃ with a U, came out at 0.7 to 1.4 times their measured conductivities, but Cr₂O₃ at 3.4 times.", "The strongest bonds set the cubic forces' share, which says little of a loosely held atom.", "The carriers' medians are weighted by the heat that each mode carries, and that of the free path needn't be the product of the other two. These medians follow whichever modes still carry the heat, so more scattering can raise them.", "The carriers' speed along a direction is only its part that way, and the figures that name no direction are of the mean.", "Branches are counted from the lowest at each wavevector.", "The phonons' mesh has 810 wavevectors, and a listed mode's share of the heat is that of all its equivalent wavevectors together. The modes nearest Γ also stand for the longer waves that the mesh misses, so their shares, and those of the lowest frequencies, depend on the mesh.", "Tunnelling between branches is in the conductivity, and is left out of the shares of the heat and of the medians.", "The grains' walls are taken to scatter every phonon. The values by axis within one grain have the bulk crystal's tunnelling.", "An element's sites are numbered in the order in which the structure lists them.", "The heat capacity and the diffusivity too are the vibrations' alone.", "Wavevectors q are in the reciprocal axes of the conventional cell.", "The remaining notes are on the crystal's structure and ground state.", "Without a U, the gap in r²SCAN+rVV10 of a compound with moments on an open d shell can be several times too narrow.", "r²SCAN+rVV10 can choose the wrong magnetic order, or give one to a crystal that really has none."], "values": {"conductivity_W_per_m_K": 4.9, "conductivity_by_axis_W_per_m_K": {"a": 8.3, "b": 5.5, "c": 0.95}, "principal_conductivities_W_per_m_K": [0.93, 5.5, 8.3], "isotopically_pure_conductivity_W_per_m_K": 5.0, "conductivity_in_100_nm_grains_W_per_m_K": 3.4, "conductivity_by_axis_within_one_100_nm_grain_W_per_m_K": {"a": 5.7, "b": 3.7, "c": 0.62}, "frequency_below_which_heat_is_carried_in_100_nm_grains_cm-1": {"50%": 62, "90%": 185}, "percent_of_heat_by_the_lowest_three_branches_in_100_nm_grains": 76, "lattice_thermal_diffusivity_mm2_per_s": 2.5, "isochoric_heat_capacity_MJ_per_m3_K": 1.95, "heat_carriers": {"median_free_path_nm": 37, "median_speed_km_per_s": 3.0, "median_lifetime_ps": 12, "percent_of_heat_capacity_that_carries_half_the_heat": 1.3}, "heat_carriers_along_the_best_direction": {"median_speed_km_per_s": 2.9, "median_lifetime_ps": 11, "percent_of_heat_capacity_that_carries_half_the_heat": 0.81}, "heat_carriers_along_the_worst_direction": {"median_speed_km_per_s": 1.6, "median_lifetime_ps": 19, "percent_of_heat_capacity_that_carries_half_the_heat": 0.16}, "frequency_below_which_heat_is_carried_cm-1": {"50%": 54, "90%": 151}, "percent_of_heat_by_frequency_cm-1": {"0 to 50": 41, "50 to 75": 32, "75 to 100": 10, "100 to 125": 3, "125 to 150": 4, "150 to 175": 2, "175 to 200": 1, "200 to 225": 1, "over 225": 5}, "percent_of_heat_by_branch": {"1": 22, "2": 32, "3": 29, "4": 1, "5": 1, "6": 1, "7 to 36": 13}, "modes_that_carry_the_most_heat": [{"branch": 3, "at": "q = (1/5, 0, 0)", "equivalent_wavevectors": 2, "frequency_cm-1": 40, "speed_km_per_s": 6.3, "lifetime_ps": 40, "percent_of_heat": 2.9}, {"branch": 3, "at": "q = (0, 1/9, 0)", "equivalent_wavevectors": 2, "frequency_cm-1": 27, "speed_km_per_s": 5.2, "lifetime_ps": 65, "percent_of_heat": 2.5}, {"branch": 2, "at": "q = (1/5, 1/9, 0)", "equivalent_wavevectors": 4, "frequency_cm-1": 27, "speed_km_per_s": 3.5, "lifetime_ps": 63, "percent_of_heat": 2.3}, {"branch": 3, "at": "q = (0, 1/9, 1/9)", "equivalent_wavevectors": 4, "frequency_cm-1": 30, "speed_km_per_s": 4.6, "lifetime_ps": 37, "percent_of_heat": 2.2}, {"branch": 3, "at": "q = (1/5, 1/9, 0)", "equivalent_wavevectors": 4, "frequency_cm-1": 51, "speed_km_per_s": 6.0, "lifetime_ps": 15, "percent_of_heat": 1.6}, {"branch": 3, "at": "q = (1/5, 0, −1/9)", "equivalent_wavevectors": 2, "frequency_cm-1": 42, "speed_km_per_s": 5.8, "lifetime_ps": 27, "percent_of_heat": 1.4}, {"branch": 2, "at": "q = (1/5, 1/9, 1/9)", "equivalent_wavevectors": 4, "frequency_cm-1": 29, "speed_km_per_s": 3.3, "lifetime_ps": 45, "percent_of_heat": 1.3}, {"branch": 3, "at": "q = (1/5, 1/9, −1/9)", "equivalent_wavevectors": 4, "frequency_cm-1": 52, "speed_km_per_s": 5.8, "lifetime_ps": 14, "percent_of_heat": 1.2}], "heat_capacity_weighted_anharmonic_linewidth_percent_of_frequency": 1.5, "cubic_forces_at_classical_thermal_displacements_percent_of_harmonic": 22, "four_phonon_percent_of_heat_carrying_phonons_scattering": 11, "tunnelling_percent_of_conductivity": 3}, "structure": {"cell": {"a": 10.879, "b": 7.267, "c": 6.15, "beta": 92.06}, "sites": [["Cr", "4g", 0, 0.2453, 0], ["P", "4i", 0.2024, 0, 0.8359], ["S", "4i", 0.1294, 0, 0.1457], ["S", "4i", 0.3935, 0, 0.8097], ["S", "8j", 0.1343, 0.2335, 0.7013]], "relaxed_in": "r²SCAN+rVV10", "starting_structure": "a measured one from the Crystallography Open Database"}, "ground_state": {"method": "r²SCAN+rVV10", "program": "dft", "energy_above_hull_meV_per_atom": 0, "magnetic_order": "antiferromagnetic"}, "notes_on_the_results": {"notes": ["The direction of the lowest principal value lies 1° from the normal to a and b.", "The conductivity would be 14% higher without four-phonon scattering, and 4% lower in the relaxation-time approximation.", "Our own correction for the longest sound waves, which phono3py's mesh samples poorly, gives 10% of the conductivity.", "Tunnelling isn't calculated again for the mean values without four-phonon scattering, with one isotope of each element and in grains, but is held at 0.15 W/(m K).", "By the fitted force constants, the lowest optical mode at Γ is 87 cm⁻¹, with 85% of its kinetic energy on S (73% on S3) and 15% on Cr; and the lowest mode of the waves that double the cell, at q = (0, 0, 1/2), is 29 cm⁻¹, moving the atoms mostly along b, with 61% of its kinetic energy on S (32% on S3 and 15% on S1), 25% on Cr and 14% on P. Under 40 cm⁻¹ the fit can be off by tens of cm⁻¹, and can hide a weak instability.", "A separate calculation of its harmonic spectrum, by frozen waves, found no imaginary mode at its own wavevectors.", "The remaining notes are on the crystal's structure and ground state.", "The crystal's relaxation began in space group C2 with 12 atoms in the primitive cell, and ended within 0.03 Å of the higher symmetry of space group C2/m."]}, "run_times": {"this_property": ["Drawing of randomly displaced supercells: 2 s on 4 vCPUs (Intel Xeon).", "r²SCAN+rVV10 single point, 62 runs (spin-polarised): from 23 s (72 atoms, 6 k-points) to 95 s (120 atoms, 6 k-points) on 16 vCPUs, summing to 50 min.", "PBEsol+U single point (24 atoms, 24 k-points, spin-polarised): 20 s on 4 vCPUs (AMD EPYC).", "PBEsol+U relaxation, 2 runs (24 atoms, spin-polarised): 22 s (24 k-points, 9 steps) and 22 s (96 k-points, 2 steps) on 16 vCPUs (AMD EPYC).", "PBEsol+U single point with band energies, 2 runs (24 atoms, 96 k-points, spin-polarised): 33 s (bands at 27 k-points) and 53 s (bands at 51 k-points) on 16 vCPUs (AMD EPYC).", "PBEsol+U DFPT permittivity and Born charges with their ground state (24 atoms, 50 k-points, 256-point k-mesh for the field's response in a reduced basis, spin-polarised): 10 min on 16 vCPUs (AMD EPYC).", "phono3py and FourPhonon, phonon Boltzmann transport with three-phonon scattering and randomly sampled four-phonon processes, after a fit of force constants to given forces (12 atoms, 810 three-phonon q-points): 6.1 min on 16 vCPUs (AMD EPYC).", "Together these used 18 vCPU-hours."]}}